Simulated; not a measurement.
{"formula": "Co3Pt", "space_group": "Pm-3m", "property": "relaxed structure and formation energy", "method": {"name": "r²SCAN", "program": "dft", "known_error": "On magnetic metals in our tests, it missed measured formation enthalpies by 0.08 eV per atom and volumes by 2% on average. Its competing phases and elements may have used any of our builds. Put on one zero, their energies agreed within 0.13 meV per atom in nine of ten, but about one magnetic run in fifty ended in another state."}, "notes": ["A learned potential took the relaxation's first steps, and DFT finished it. No distortion of lower symmetry was looked for, except any that an order of spins or orbitals brings, so the crystal may be unstable against one.", "The values with spin–orbit coupling rest on a further run, with no atom moved and the spins started along c. All the others leave it out.", "The hull is built from a list of measured and predicted phases of these elements, in the same method. Most of those were relaxed by a learned potential and then loosely by DFT, which in a few left the potential's cell as it was.", "In our tests the cohesive energies of 22 transition metals missed by 0.4 eV per atom on average, and a compound carries its elements' errors in proportion.", "The states at the Fermi level are averaged over about 0.1 eV.", "The formation energy is relative to ferromagnetic fcc Co (lower in r²SCAN than its usual form) and fcc Pt.", "r²SCAN puts the magnetic metals Cr, Fe and Co too low in energy beside many of their compounds, so one that has been made can seem unstable, most of all where that element is among its competing phases. In our tests, the formation energies of CoSb, Co₂P, Zr₂Co, HfCo₂, FeGe, FeSi and Cr₃Si lay about 0.1 to 0.2 eV per atom above measured ones, but those of Pt's alloys with Cr or Fe (CrPt₃, FePt, FePt₃ and Fe₃Pt) lay about as far below.", "r²SCAN can give a metal moments that are too large, or that the real one lacks, and can choose the wrong order."], "caution": "Some of these results are doubtful; see the notes after them.", "structure": {"cell": {"a": 3.655}, "sites": [["Co", "3c", 0, 0.5, 0.5], ["Pt", "1a", 0, 0, 0]], "relaxed_in": "r²SCAN", "before_relaxation": {"source": "a calculated one from the Alexandria database", "space_group": "Pm-3m", "cell": {"a": 3.667}, "sites": [["Co", "3c", 0, 0.5, 0.5], ["Pt", "1a", 0, 0, 0]]}}, "values": {"formation_energy_eV_per_atom": -0.084, "energy_above_hull_meV_per_atom": 33, "cohesive_energy_eV_per_atom": 5.05, "band_gap_eV": 0.0, "states_at_fermi_level_per_eV_per_atom": 0.61, "unenhanced_sommerfeld_coefficient_mJ_per_K2_per_mol_of_atoms": 1.45, "density_g_per_cm3": 12.65, "volume_Å3_per_atom": 12.21, "magnetic_order": "ferromagnetic", "kind_of_order_is_decided_in_this_method": true, "net_moment_μB_per_formula_unit": 6.38, "formation_energy_with_spin_orbit_eV_per_atom": -0.08, "band_gap_with_spin_orbit_eV": 0.0, "states_at_fermi_level_with_spin_orbit_per_eV_per_atom": 0.65, "dimensions_of_bonding": 3, "is_polar": false, "nearest_neighbours_Å": {"Co–Co": 2.58, "Co–Pt": 2.58}, "neighbours": {"Co": "8 Co at 2.58 Å and 4 Pt at 2.58 Å [cuboctahedron]", "Pt": "12 Co at 2.58 Å [cuboctahedron]"}, "shortest_distances_of_other_pairs_Å": {"Pt–Pt": 3.66}, "lowest_mixture_of_other_formulas": [{"formula": "CoPt", "space_group": "P4/mmm", "share_of_atoms": 0.5, "formation_energy_eV_per_atom": -0.136, "structure_is_from": "the Materials Project"}, {"formula": "Co", "share_of_atoms": 0.5}], "energy_above_that_mixture_meV_per_atom": -16}, "notes_on_the_results": {"notes": ["The crystal lies 33 meV per atom above another structure of this formula, one from the Materials Project in space group P6_3/mmc. That structure has a formation energy of −0.117 eV per atom and 12.0 Å³ per atom, and is listed with 8 atoms in its primitive cell. On its own mesh of k-points, that structure's gap is zero in r²SCAN.", "The relaxed crystal is itself among the listed phases, one built by analogy with a form of Ni₃Pt."]}, "run_times": {"relaxation_and_ground_state": ["The learned potential PET-OMat, first guess at the structure, which DFT may not use (4 atoms): 13 s on 4 vCPUs (AMD EPYC).", "r²SCAN single point, 12 runs: from 4 s (4 atoms, 686 k-points, light settings) to 32 s (8 atoms, 432 k-points, spin-polarised, light settings) on 4 vCPUs (AMD EPYC), summing to 2.6 min.", "r²SCAN single point, 2 runs (16 atoms, spin-polarised): 13 s (256 k-points, light settings) and 18 s (500 k-points) on 16 vCPUs (AMD EPYC).", "r²SCAN relaxation (4 atoms, 864 k-points, spin-polarised, 6 steps): 12 s on 4 vCPUs (AMD EPYC).", "r²SCAN relaxation, 4 runs (spin-polarised): from 9 s (4 atoms, 4,394 k-points, 4 steps) to 23 s (16 atoms, 196 k-points, 8 steps) on 16 vCPUs (AMD EPYC), summing to 63 s.", "r²SCAN single point with band energies (4 atoms, 4,394 k-points, bands at 176 k-points, spin-polarised): 23 s on 4 vCPUs (AMD EPYC).", "r²SCAN single point with density of states (4 atoms, 2,916 k-points, spin-polarised): 15 s on 4 vCPUs (AMD EPYC).", "r²SCAN+SOC single point with density of states (4 atoms, 2,916 k-points): 25 s on 16 vCPUs (AMD EPYC).", "Together these used 46 vCPU-minutes."]}}